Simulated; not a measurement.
{"formula": "LiMo3O8", "space_group": "C2/m", "property": "refractive index and optical absorption", "method": {"name": "r²SCAN+U by independent particles, moved to HSE06's gap, without excitons, local fields, phonons or spin–orbit coupling", "program": "dft", "known_error": "We have no test on magnets, and in our tests on 54 other crystals with direct gaps over 1.2 eV, it missed the refractive index measured below the gap by 3% on average."}, "notes": ["In a magnet one shift for all transitions is crude, and those within an ion's own shell, which colour many such crystals, are missing.", "The onsets share the error of HSE06's gap. In our one test on a magnet of a 4d or 5d metal HSE06's gap was about 2 eV wider than the measured one, and in 44 magnetic insulators of 3d metals it missed by 0.7 eV on average.", "The remaining notes are on the crystal's structure and ground state.", "The gap in r²SCAN+U may be too narrow, but a U on Mo or W can also open a gap in a crystal that is really a metal.", "r²SCAN+U can choose the wrong magnetic order, or give one to a crystal that really has none."], "caution": "Some of these results are doubtful; see the notes after them.", "values": {"refractive_index_at_long_wavelengths": 2.21, "electronic_permittivity": 4.89, "refractive_index_at_589_nm": 2.4, "refractive_index_at_589_nm_by_polarisation": {"nearly perpendicular to the ab plane": 2.31, "at 7° from b": 2.4, "at 10° from a": 2.47}, "birefringence_at_long_wavelengths": 0.064, "birefringence_at_589_nm": 0.158, "abbe_number": null, "onset_of_direct_absorption_at_1_per_μm_eV": 2.61, "onset_above_band_gap_eV": 0.35, "onset_of_direct_absorption_at_10_per_μm_eV": 2.71, "direct_absorption_at_589_nm_per_μm": 0, "efficiency_of_an_ideal_solar_cell_0.5_μm_thick_by_direct_absorption_percent": 9.4}, "structure": {"cell": {"a": 8.811, "b": 5.821, "c": 6.436, "beta": 92.13}, "sites": [["Li", "2a", 0, 0, 0], ["Mo", "2c", 0, 0, 0.5], ["Mo", "4i", 0.3535, 0, 0.2481], ["O", "4i", 0.2338, 0, 0.4618], ["O", "4i", 0.2428, 0, 0.0239], ["O", "8j", 0.0274, 0.2468, 0.7405]], "relaxed_in": "r²SCAN+U (U = 2.7 eV on Mo)", "starting_structure": "a calculated one from the Alexandria database"}, "ground_state": {"method": "r²SCAN+U", "program": "dft", "energy_above_hull_meV_per_atom": 30, "magnetic_order": "antiferromagnetic"}, "notes_on_the_results": {"notes": ["Every transition is moved down by 0.12 eV, which makes the least direct gap 2.26 eV, as in HSE06. That is also its band gap.", "The transition across r²SCAN+U's least direct gap is forbidden or nearly so: its Kane energy 2|p|²/m is under 0.01 eV. The first transition at that point whose mean Kane energy is 1 eV or more lies 2.68 eV higher.", "Direct absorption that is under 1 per μm, but can still matter in a thick piece, begins at the least direct gap of 2.26 eV.", "The polarisations' onsets lie close together: their spread, from where one reaches 1 per μm to where all do, is 0.08 eV.", "Up to 9 eV, the mean ε₂, smoothed by 0.1 eV, has peaks of 3.5 at 3.0 eV and 7.2 at 5.2 eV.", "The mean index rises by 0.3249 from 656 to 486 nm, for an Abbe number of 4.3, which doesn't count, since the crystal absorbs at or near those wavelengths.", "Sunlight (AM1.5G) offers 9.7 mA/cm² above the band gap of 2.26 eV, of which a film 500 nm thick on a mirror, with no reflection at its front, absorbs 5.3. With only the radiative loss of a perfect absorber with that gap, a film's efficiency would be 9.4%.", "HSE06 can hold up moments and open a false gap in a compound of a 4d or 5d metal that is really a metal, as many ruthenates and molybdates are.", "The remaining notes are on the crystal's structure and ground state.", "Learned potentials relaxed some other structures of this formula and put them higher, and DFT didn't calculate them, so one may still be lower."]}, "run_times": {"this_property": ["HSE06 single point with band energies (24 atoms, 24 k-points, bands at 4 k-points, spin-polarised): 34 s on 16 vCPUs (AMD EPYC).", "PBEsol+U single point (24 atoms, 12 k-points, spin-polarised): 19 s on 4 vCPUs (Intel Xeon).", "HSE06 single point (24 atoms, 24 k-points, spin-polarised): 18 s on 16 vCPUs (AMD EPYC).", "r²SCAN+U single point with independent-particle optics (24 atoms, 144 k-points, 195 bands, k·p interpolation between the k-points, spin-polarised): 70 s on 16 vCPUs (AMD EPYC).", "r²SCAN+U single point with independent-particle optics (24 atoms, 144 k-points, 1 k-point for the optics, 65 empty bands, spin-polarised): 27 s on 16 vCPUs (AMD EPYC).", "Together these used 41 vCPU-minutes."]}}